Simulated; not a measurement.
{"formula": "BaCu2SnS4", "space_group": "P3_121", "property": "core-level shift in X-ray photoemission", "of": {"line": "S 2p", "reference": "2H-TaS₂, in space group 194"}, "method": {"name": "r²SCAN without spin–orbit coupling, with a core electron taken out of one atom in a supercell of 72 atoms, and the valence electrons relaxed (ΔSCF). Our own script subtracts the reference crystal's result", "program": "VASP 6.6.1, with our DFT code and pydefect 0.10.1 for a charged supercell's images", "known_error": "In our tests on 31 lines of mostly covalent crystals with a gap and no oxygen or halogen, it missed the measured shifts by 0.3 eV on average, usually too high, and by about 0.9 in diamond, AlN and ZnS, while in ionic oxides most shifts were about 1 eV too high."}, "notes": ["The hole leaves the supercell charged. The screening part includes a correction of +0.20 eV for its periodic images, with the electrons' permittivity of 7.6 to 8.0 that our DFT code gives in r²SCAN.", "Counted from the valence band's top, as the known error's measurements of such crystals are too, a shift tells as much of that top as of the atom's charge. Counted from the Fermi level, as most spectra are, the line would lie higher by up to that top's real distance from the conduction band. The top is r²SCAN's, whose error differs between kinds of state, so a small shift between two crystals with unlike tops may be the functional's.", "The sites of S are numbered as the structure lists them, and a value without a site is the mean over its atoms.", "A positive shift is a higher binding energy than the reference's. The initial-state part is from the level's depth in the ground state, and the screening part is positive where the hole is screened less well than in the reference. Satellites, vibrations and surfaces are left out.", "The level's depth is from the crystal's own cell, and the screening part from two runs of the supercell with the same settings, with the hole and without. There the hole's atom is a species of its own, and the others may have softer PAW files.", "The reference was calculated at its measured structure.", "The remaining notes are on the crystal's structure and ground state.", "r²SCAN puts Cu's and Ag's filled d levels too high, so such a compound's gap is typically 0.6 to 1.1 eV too narrow, and can close."], "structure": {"cell": {"a": 6.389, "c": 15.718}, "sites": [["Ba", "3a", 0.4261, 0, "1/3"], ["Cu", "6c", 0.0635, 0.4321, 0.4214], ["Sn", "3b", 0.2945, 0, "5/6"], ["S", "6c", 0.0601, 0.5582, 0.0469], ["S", "6c", 0.1124, 0.7653, 0.502]], "relaxed_in": "r²SCAN", "starting_structure": "a calculated one from the Materials Project"}, "values": {"binding_energy_from_the_valence_band_top_eV": 161.71, "binding_energy_shift_eV": 0.9, "initial_state_part_eV": 0.45, "screening_part_eV": 0.44, "binding_energy_from_the_valence_band_top_by_site_eV": {"S1": 161.67, "S2": 161.74}, "binding_energy_shift_by_site_eV": {"S1": 0.86, "S2": 0.93}, "initial_state_part_by_site_eV": {"S1": 0.43, "S2": 0.48}, "screening_part_by_site_eV": {"S1": 0.43, "S2": 0.46}, "counted_from": "the valence band's top", "reference_counted_from": "the Fermi level"}, "ground_state": {"method": "r²SCAN", "program": "our DFT code", "energy_above_hull_meV_per_atom": 0, "magnetic_order": "none"}, "run_times": {"this_property": ["Our DFT code, r²SCAN DFPT permittivity and Born charges with their ground state (24 atoms, 72 k-points, further k-points of its own for the field's response): 3.0 min on 16 vCPUs (AMD EPYC).", "pydefect, image-charge correction: 2 s on 4 vCPUs (AMD EPYC).", "Its runs, timed or not, include those on its reference."]}}